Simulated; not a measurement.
{"material": "Sb(0001) on O-ended PdCoO₂(0001) (delafossite structure)", "family": "metal films on ceramics with which they would react", "design": {"metal": "Sb(0001)", "substrate": "PdCoO2(0001):O"}, "interface": "Sb(0001) on O-ended PdCoO₂(0001) (delafossite structure)", "metal_structure": "α-arsenic", "model": "A clean film on a clean face, at 0 K. It is strained to a common cell with at least six of its atoms to a layer, and never to a smaller one or a multiple of that, even where the two lattices match, so it usually meets the face at many different sites. The work of adhesion is the work to part them, or twice the metal's surface energy if that is less. The contact angle follows from it by the Young–Dupré equation.", "method": "r²SCAN+rVV10 with PAW at 450 eV, in the DFT code. The learned potential PET-MAD searched for the face's reconstruction and the film's placing, and DFT relaxed the lowest that it found, with the ceramic's lower half held and the film's outer layers rigid. There is no dipole correction. Each material's crystal and surface energy, and an insulator's band edges, were calculated once beforehand, and aren't among this design's timed runs.", "check_against_measurements": {"summary": "This method failed its check. On 45 pairs that would react, changes in the work of adhesion were 1.3 J/m² from those of liquid drops, mostly read at second hand, where 0.45 was allowed and predicting none gives 0.94. Under half of the large changes had the right sign. The drops' works were divided by 0.78, for temperature. A real drop lies on the products of its reaction, while this film lies on the unreacted crystal. The angle was not scored, and the height and any barrier are unchecked.", "properties": {}}, "warnings": ["This face's ending names its highest atoms, or an ionic crystal's highest cation, which needn't make up its whole outer plane."], "caution": "Some of these results are doubtful; see the notes after them.", "work_of_adhesion_J_per_m2": 0.6, "work_to_part_J_per_m2": 1.41, "work_to_part_before_sides_relax_J_per_m2": 1.66, "work_to_part_by_PET_MAD_J_per_m2": 0.87, "given_back_as_sides_relax_J_per_m2": {"film": 0.02, "ceramic": 0.23}, "contact_angle_degrees": 0, "metal_surface_energy_J_per_m2": 0.3, "ceramic_surface_energy_mean_of_both_faces_J_per_m2": 2.5, "first_layer_above_highest_ceramic_atom_angstrom": 1.98, "first_layer_to_nearest_ceramic_atom": {"Sb–Pd": {"least_angstrom": 5.89, "mean_angstrom": 6.03, "film_atoms": 7, "film_atoms_near_the_least": 6, "near_means_within_angstrom": 0.35}, "Sb–O": {"least_angstrom": 2.13, "mean_angstrom": 2.23, "film_atoms": 7, "film_atoms_near_the_least": 7, "near_means_within_angstrom": 0.35}, "Sb–Co": {"least_angstrom": 3.07, "mean_angstrom": 3.2, "film_atoms": 7, "film_atoms_near_the_least": 6, "near_means_within_angstrom": 0.35}}, "in_the_top_angstrom_of_a_cell_of_the_bare_face": "1 O and 1 Co", "area_angstrom2": 109.7, "film_principal_strains": [-0.0171, -0.0171], "angle_as_laid_between_film_shortest_in_plane_bond_and_face_shortest_repeat_degrees": 19.1, "k_mesh": [3, 3, 1], "crystals": ["PdCoO₂ is indexed in R-3m, with a = 2.814 Å, c = 17.721 Å, as DFT relaxed it. It started from the Materials Project's entry mp-18919, which PET-MAD relaxed first.", "Sb is indexed in R-3m, with a = 4.328 Å, c = 11.344 Å, as DFT relaxed it. It started from the Crystallography Open Database's entry 9009655, which PET-MAD relaxed first."], "structure_relaxed_by_PET_MAD": {"cell_angstrom": [[11.255, 0.0, 0.0], [-5.627, 9.747, 0.0], [0.0, 0.0, 32.217]], "elements": ["Pd", "Pd", "Pd", "Pd", "Pd", "Pd", "Pd", "Pd", "Pd", "Pd", "Pd", "Pd", "Pd", "Pd", "Pd", "Pd", "O", "O", "O", "O", "O", "O", "O", "O", "O", "O", "O", "O", "O", "O", "O", "O", "Co", "Co", "Co", "Co", "Co", "Co", "Co", "Co", "Co", "Co", "Co", "Co", "Co", "Co", "Co", "Co", "O", "O", "O", "O", "O", "O", "O", "O", "O", "O", "O", "O", "O", "O", "O", "O", "Pd", "Pd", "Pd", "Pd", "Pd", "Pd", "Pd", "Pd", "Pd", "Pd", "Pd", "Pd", "Pd", "Pd", "Pd", "Pd", "O", "O", "O", "O", "O", "O", "O", "O", "O", "O", "O", "O", "O", "O", "O", "O", "Co", "Co", "Co", "Co", "Co", "Co", "Co", "Co", "Co", "Co", "Co", "Co", "Co", "Co", "Co", "Co", "O", "O", "O", "O", "O", "O", "O", "O", "O", "O", "O", "O", "O", "O", "O", "O", "Sb", "Sb", "Sb", "Sb", "Sb", "Sb", "Sb", "Sb", "Sb", "Sb", "Sb", "Sb", "Sb", "Sb", "Sb", "Sb", "Sb", "Sb", "Sb", "Sb", "Sb", "Sb", "Sb", "Sb", "Sb", "Sb", "Sb", "Sb", "Sb", "Sb", "Sb", "Sb", "Sb", "Sb", "Sb", "Sb", "Sb", "Sb", "Sb", "Sb", "Sb", "Sb"], "positions_angstrom": [[1.41, 0.816, 5.5], [0.003, 3.253, 5.5], [-1.404, 5.69, 5.5], [-2.811, 8.126, 5.5], [4.223, 0.816, 5.5], [2.816, 3.253, 5.5], [1.41, 5.69, 5.5], [0.003, 8.126, 5.5], [7.037, 0.816, 5.5], [5.63, 3.253, 5.5], [4.223, 5.69, 5.5], [2.816, 8.126, 5.5], [9.851, 0.816, 5.5], [8.444, 3.253, 5.5], [7.037, 5.69, 5.5], [5.63, 8.126, 5.5], [1.407, 0.813, 7.548], [0.001, 3.249, 7.548], [-1.406, 5.686, 7.548], [-2.813, 8.123, 7.548], [4.221, 0.813, 7.548], [2.814, 3.249, 7.548], [1.407, 5.686, 7.548], [0.001, 8.123, 7.548], [7.035, 0.813, 7.548], [5.628, 3.249, 7.548], [4.221, 5.686, 7.548], [2.814, 8.123, 7.548], [9.848, 0.813, 7.548], [8.442, 3.249, 7.548], [7.035, 5.686, 7.548], [5.628, 8.123, 7.548], [0.0, 0.0, 8.507], [-1.406, 2.437, 8.507], [-2.813, 4.874, 8.507], [-4.22, 7.311, 8.507], [2.814, 0.0, 8.507], [1.407, 2.437, 8.507], [0.0, 4.874, 8.507], [-1.406, 7.311, 8.507], [5.628, 0.0, 8.507], [4.221, 2.437, 8.507], [2.814, 4.874, 8.507], [1.407, 7.311, 8.507], [8.442, 0.0, 8.507], [7.035, 2.437, 8.507], [5.628, 4.874, 8.507], [4.221, 7.311, 8.507], [0.0, 1.624, 9.472], [-1.407, 4.061, 9.472], [-2.814, 6.498, 9.472], [-4.22, 8.935, 9.472], [2.814, 1.624, 9.472], [1.407, 4.061, 9.472], [-0.0, 6.498, 9.472], [-1.407, 8.935, 9.472], [5.627, 1.624, 9.472], [4.221, 4.061, 9.472], [2.814, 6.498, 9.472], [1.407, 8.935, 9.472], [8.441, 1.624, 9.472], [7.034, 4.061, 9.472], [5.627, 6.498, 9.472], [4.22, 8.935, 9.472], [-0.01, 1.624, 11.467], [-1.401, 4.064, 11.468], [-2.816, 6.485, 11.468], [-4.226, 8.929, 11.461], [2.814, 1.618, 11.471], [1.409, 4.049, 11.468], [-0.012, 6.498, 11.468], [-1.407, 8.939, 11.468], [5.627, 1.624, 11.47], [4.212, 4.057, 11.471], [2.813, 6.499, 11.462], [1.404, 8.923, 11.468], [8.441, 1.618, 11.462], [7.023, 4.056, 11.466], [5.63, 6.497, 11.466], [4.218, 8.932, 11.472], [-0.013, 1.623, 13.456], [-1.395, 4.063, 13.455], [-2.82, 6.475, 13.456], [-4.232, 8.928, 13.444], [2.82, 1.615, 13.463], [1.406, 4.043, 13.455], [-0.019, 6.503, 13.455], [-1.405, 8.937, 13.457], [5.622, 1.627, 13.462], [4.205, 4.051, 13.463], [2.816, 6.501, 13.444], [1.404, 8.919, 13.458], [8.439, 1.61, 13.445], [7.018, 4.057, 13.454], [5.628, 6.496, 13.454], [4.217, 8.931, 13.465], [1.417, 0.808, 14.405], [-0.006, 3.236, 14.434], [-1.41, 5.678, 14.427], [-2.833, 8.118, 14.395], [4.219, 0.786, 14.432], [2.791, 3.25, 14.432], [1.408, 5.689, 14.389], [0.005, 8.123, 14.434], [7.017, 0.818, 14.411], [5.637, 3.254, 14.428], [4.211, 5.667, 14.41], [2.804, 8.107, 14.42], [9.841, 0.818, 14.422], [8.438, 3.229, 14.39], [7.019, 5.683, 14.43], [5.633, 8.116, 14.418], [0.01, 0.026, 15.394], [-1.414, 2.43, 15.381], [-2.819, 4.844, 15.382], [-4.234, 7.304, 15.379], [2.812, -0.025, 15.363], [1.386, 2.411, 15.4], [0.015, 4.88, 15.384], [-1.428, 7.317, 15.389], [5.642, -0.01, 15.399], [4.219, 2.433, 15.41], [2.79, 4.874, 15.362], [1.408, 7.304, 15.376], [8.408, -0.008, 15.399], [7.041, 2.441, 15.36], [5.616, 4.889, 15.397], [4.24, 7.28, 15.4], [1.864, 9.359, 17.405], [5.882, 10.873, 17.384], [2.733, 13.637, 17.464], [-0.456, 16.384, 17.373], [9.948, 12.212, 17.564], [6.694, 14.959, 17.464], [9.187, 8.024, 17.464], [1.162, 11.686, 19.031], [5.125, 13.171, 19.084], [1.954, 15.916, 19.037], [4.312, 8.954, 18.914], [9.17, 14.604, 19.018], [11.514, 7.508, 19.079], [8.256, 10.368, 19.022], [2.706, 7.106, 21.426], [6.725, 8.498, 21.426], [3.509, 11.283, 21.426], [0.294, 14.068, 21.426], [10.745, 9.891, 21.426], [7.529, 12.676, 21.426], [4.313, 15.461, 21.426], [1.902, 9.427, 22.936], [5.921, 10.819, 22.936], [2.706, 13.604, 22.936], [-0.51, 16.389, 22.936], [9.941, 12.212, 22.936], [6.725, 14.996, 22.936], [9.137, 8.034, 22.936], [1.098, 11.748, 25.207], [5.117, 13.14, 25.207], [1.902, 15.925, 25.207], [4.313, 8.963, 25.207], [9.137, 14.532, 25.207], [11.549, 7.57, 25.207], [8.333, 10.355, 25.207], [2.706, 7.106, 26.717], [6.725, 8.498, 26.717], [3.509, 11.283, 26.717], [0.294, 14.068, 26.717], [10.745, 9.891, 26.717], [7.529, 12.676, 26.717], [4.313, 15.461, 26.717]]}, "structure_relaxed_by_DFT": {"cell_angstrom": [[11.255, 0.0, 0.0], [-5.627, 9.747, 0.0], [0.0, 0.0, 32.217]], "elements": ["Pd", "Pd", "Pd", "Pd", "Pd", "Pd", "Pd", "Pd", "Pd", "Pd", "Pd", "Pd", "Pd", "Pd", "Pd", "Pd", "O", "O", "O", "O", "O", "O", "O", "O", "O", "O", "O", "O", "O", "O", "O", "O", "Co", "Co", "Co", "Co", "Co", "Co", "Co", "Co", "Co", "Co", "Co", "Co", "Co", "Co", "Co", "Co", "O", "O", "O", "O", "O", "O", "O", "O", "O", "O", "O", "O", "O", "O", "O", "O", "Pd", "Pd", "Pd", "Pd", "Pd", "Pd", "Pd", "Pd", "Pd", "Pd", "Pd", "Pd", "Pd", "Pd", "Pd", "Pd", "O", "O", "O", "O", "O", "O", "O", "O", "O", "O", "O", "O", "O", "O", "O", "O", "Co", "Co", "Co", "Co", "Co", "Co", "Co", "Co", "Co", "Co", "Co", "Co", "Co", "Co", "Co", "Co", "O", "O", "O", "O", "O", "O", "O", "O", "O", "O", "O", "O", "O", "O", "O", "O", "Sb", "Sb", "Sb", "Sb", "Sb", "Sb", "Sb", "Sb", "Sb", "Sb", "Sb", "Sb", "Sb", "Sb", "Sb", "Sb", "Sb", "Sb", "Sb", "Sb", "Sb", "Sb", "Sb", "Sb", "Sb", "Sb", "Sb", "Sb", "Sb", "Sb", "Sb", "Sb", "Sb", "Sb", "Sb", "Sb", "Sb", "Sb", "Sb", "Sb", "Sb", "Sb"], "positions_angstrom": [[1.41, 0.816, 5.5], [0.003, 3.253, 5.5], [-1.404, 5.69, 5.5], [-2.811, 8.126, 5.5], [4.223, 0.816, 5.5], [2.816, 3.253, 5.5], [1.41, 5.69, 5.5], [0.003, 8.126, 5.5], [7.037, 0.816, 5.5], [5.63, 3.253, 5.5], [4.223, 5.69, 5.5], [2.816, 8.126, 5.5], [9.851, 0.816, 5.5], [8.444, 3.253, 5.5], [7.037, 5.69, 5.5], [5.63, 8.126, 5.5], [1.407, 0.813, 7.548], [0.001, 3.249, 7.548], [-1.406, 5.686, 7.548], [-2.813, 8.123, 7.548], [4.221, 0.813, 7.548], [2.814, 3.249, 7.548], [1.407, 5.686, 7.548], [0.001, 8.123, 7.548], [7.035, 0.813, 7.548], [5.628, 3.249, 7.548], [4.221, 5.686, 7.548], [2.814, 8.123, 7.548], [9.848, 0.813, 7.548], [8.442, 3.249, 7.548], [7.035, 5.686, 7.548], [5.628, 8.123, 7.548], [0.0, 0.0, 8.507], [-1.406, 2.437, 8.507], [-2.813, 4.874, 8.507], [-4.22, 7.311, 8.507], [2.814, 0.0, 8.507], [1.407, 2.437, 8.507], [0.0, 4.874, 8.507], [-1.406, 7.311, 8.507], [5.628, 0.0, 8.507], [4.221, 2.437, 8.507], [2.814, 4.874, 8.507], [1.407, 7.311, 8.507], [8.442, 0.0, 8.507], [7.035, 2.437, 8.507], [5.628, 4.874, 8.507], [4.221, 7.311, 8.507], [0.0, 1.624, 9.472], [-1.407, 4.061, 9.472], [-2.814, 6.498, 9.472], [-4.22, 8.935, 9.472], [2.814, 1.624, 9.472], [1.407, 4.061, 9.472], [0.0, 6.498, 9.472], [-1.407, 8.935, 9.472], [5.627, 1.624, 9.472], [4.221, 4.061, 9.472], [2.814, 6.498, 9.472], [1.407, 8.935, 9.472], [8.441, 1.624, 9.472], [7.034, 4.061, 9.472], [5.627, 6.498, 9.472], [4.22, 8.935, 9.472], [-0.008, 1.627, 11.467], [-1.398, 4.067, 11.469], [-2.814, 6.488, 11.47], [-4.224, 8.933, 11.461], [2.818, 1.621, 11.473], [1.412, 4.051, 11.467], [-0.01, 6.502, 11.469], [-1.403, 8.943, 11.468], [5.629, 1.629, 11.473], [4.214, 4.06, 11.474], [2.816, 6.502, 11.462], [1.407, 8.927, 11.469], [8.443, 1.621, 11.463], [7.024, 4.061, 11.467], [5.632, 6.501, 11.467], [4.22, 8.936, 11.476], [-0.011, 1.626, 13.455], [-1.39, 4.07, 13.457], [-2.816, 6.478, 13.46], [-4.228, 8.936, 13.443], [2.828, 1.621, 13.466], [1.409, 4.044, 13.454], [-0.018, 6.509, 13.456], [-1.399, 8.943, 13.456], [5.624, 1.638, 13.467], [4.207, 4.053, 13.469], [2.822, 6.504, 13.445], [1.409, 8.924, 13.458], [8.441, 1.613, 13.446], [7.021, 4.065, 13.454], [5.632, 6.503, 13.455], [4.22, 8.936, 13.474], [1.421, 0.813, 14.4], [-0.001, 3.237, 14.43], [-1.405, 5.684, 14.429], [-2.828, 8.127, 14.388], [4.226, 0.79, 14.436], [2.792, 3.254, 14.438], [1.414, 5.693, 14.378], [0.01, 8.131, 14.432], [7.021, 0.823, 14.41], [5.644, 3.264, 14.434], [4.215, 5.673, 14.409], [2.804, 8.108, 14.423], [9.842, 0.828, 14.423], [8.441, 3.234, 14.384], [7.021, 5.69, 14.43], [5.642, 8.121, 14.418], [0.016, 0.042, 15.407], [-1.41, 2.437, 15.39], [-2.815, 4.846, 15.395], [-4.231, 7.309, 15.391], [2.817, -0.021, 15.377], [1.378, 2.405, 15.414], [0.026, 4.884, 15.394], [-1.428, 7.328, 15.4], [5.654, -0.007, 15.411], [4.223, 2.437, 15.426], [2.788, 4.88, 15.378], [1.409, 7.304, 15.385], [8.402, -0.008, 15.41], [7.047, 2.45, 15.377], [5.616, 4.91, 15.415], [4.255, 7.277, 15.413], [1.863, 9.365, 17.388], [5.886, 10.891, 17.345], [2.735, 13.603, 17.415], [-0.439, 16.374, 17.337], [9.954, 12.216, 17.549], [6.714, 15.005, 17.394], [9.148, 8.028, 17.417], [1.176, 11.666, 19.009], [5.141, 13.212, 19.021], [1.968, 15.881, 18.998], [4.323, 8.954, 18.864], [9.173, 14.632, 18.977], [11.478, 7.516, 19.032], [8.229, 10.37, 18.978], [2.707, 7.105, 21.4], [6.727, 8.497, 21.4], [3.511, 11.282, 21.4], [0.296, 14.067, 21.4], [10.746, 9.89, 21.4], [7.531, 12.674, 21.4], [4.315, 15.459, 21.4], [1.904, 9.425, 22.91], [5.923, 10.818, 22.91], [2.707, 13.603, 22.91], [-0.508, 16.388, 22.91], [9.943, 12.21, 22.91], [6.727, 14.995, 22.91], [9.139, 8.033, 22.91], [1.1, 11.746, 25.182], [5.119, 13.138, 25.182], [1.904, 15.923, 25.182], [4.315, 8.961, 25.182], [9.139, 14.531, 25.182], [11.55, 7.569, 25.182], [8.335, 10.354, 25.182], [2.707, 7.105, 26.692], [6.727, 8.497, 26.692], [3.511, 11.282, 26.692], [0.296, 14.067, 26.692], [10.746, 9.89, 26.692], [7.531, 12.674, 26.692], [4.315, 15.459, 26.692]]}, "work_of_adhesion_is_capped": "The calculated work to part is larger than the metal's own work of cohesion, so the work of adhesion is the latter. The work to part is the interface's, and a margin of under about 0.1 J/m² doesn't settle which would break first.", "notes_on_the_results": {"known_limit": "There is no Hubbard U, and no spin unless the metal is a magnet, so the oxide's metal ions at the cut face may be poorly described. ", "warnings": ["By PET-MAD's energies of known phases, these two would react, by 0.18 eV an atom. This is their contact before any new phase has grown."]}, "run_times": ["search of a film's placings with PET-MAD (170 atoms): 84 s on 16 vCPUs (AMD EPYC).", "r²SCAN+rVV10 relaxation of a slab, 5 runs (42 to 170 atoms): 43 to 1,563 s each on 16 vCPUs (AMD EPYC, Intel Xeon)."]}